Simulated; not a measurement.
{"molecule": "CoOCl2", "what": "How dichlorooxocobalt ionises, takes up an electron and breaks into ions, in the gas", "formula": "Cl2CoO", "about": "Each species is calculated as one molecule in vacuum, in its lowest form found. Molecules are chosen to fill series, and some have never been made.", "series": ["The ions of MOCl2, in the gas", "The ions of Co(O)X2, in the gas", "The ions of CoOClₙ, in the gas", "Ions by the loss of O from MOCl2, in the gas", "Ions by the loss of O from Co(O)X2, in the gas", "Ions by the loss of O from CoOClₙ, in the gas", "Ions by the loss of Cl from MOCl2, in the gas", "Ions by the loss of X from Co(O)X2, in the gas"], "method": {"program": "PySCF 2.15.1, with density fitting. Our own code converges most of its orbitals, by direct minimisation, moves the atoms, and does some of its sums in a faster order.", "structures": "Relaxed in ωB97X-D3(BJ) and def2-TZVP (def2-SVP on C and H past 12 atoms), with core potentials beyond Kr, and with diffuse s and p functions for an anion. Differences of its forces gave the harmonic vibrations. Hirshfeld's charges and spins rest on spherical, spin-restricted Hartree–Fock atoms in their ground configurations, with fractional fillings.", "search": "A neutral's shapes, conformers and spins were searched with the learned potential OrbMol-v2, and then with DFT. Each ion was relaxed in its likely spins, first in def2-SVP, from the neutral's structure, from forms that the potential proposed and, with up to 8 atoms, from stretched and bent ones. It's the lowest form that any start reached, even if its bonds changed. Other isomers weren't searched for, and may lie lower.", "energies": "Differences of single points on those structures, with all electrons and scalar relativity (X2C), in x2c-TZVPPall with diffuse s, p and d functions (on H, x2c-TZVPall with a diffuse s). Each electronic state is the lowest found in ωB97X-D3(BJ), and the other methods start from it. Open shells are unrestricted, and so is a singlet where that was found to lower it. The main method is ωB97M-V, whose VV10 term is added after convergence, and B2GP-PLYP is a double hybrid. Each species has the spin that is lowest in ωB97M-V, unless all three other functionals put another lower. PBE0, and r²SCAN more so, tend to spread a hole or an extra electron too widely, which makes such ions too stable. An anion counts only if it holds its electron, in ωB97M-V and at its own structure, since the energy of one that doesn't depends on the basis.", "CCSD(T)": "On BHandHLYP's determinant of the same state, in x2c-QZVPPall with diffuse s to f functions (on H, x2c-TZVPPall with diffuse s and p). The empty orbitals are cut to the natural ones with fillings over about 10⁻⁴, and MP2 adds the rest. The valence is correlated, with the outer core of groups 1 to 12 and the filled d shell of groups 13 and 14. It isn't extrapolated to a complete basis.", "shared_terms": "Every method's value includes the same spin–orbit shift, from two-component X2C with Boettger's screening, in a split-valence basis, with 30% exact and 70% non-collinear Slater exchange, whose spin part is scaled where a transition metal's spin would otherwise change. In tests that scaling itself lowered a state by up to 0.14 eV (2% of an ionisation energy), and which states had it isn't recorded. The shift can also miss much of a degenerate level's lowering, which matters most in small radicals of heavy metals. Adiabatic values and thresholds are for 0 K, with the same unscaled zero-point energies. Vertical ones have none. An affinity is positive where the anion lies below the neutral.", "neutrals_whose_search_was_refined_in_PBE0-D3(BJ)_in_dft": ["CoCl2"]}, "checks_against_measurements": ["On 24 measured vertical ionisation energies of transition metals' compounds (d⁰ and d¹⁰ halides and oxides, metallocenes and two carbonyls), ωB97M-V is off by a mean of 0.22 eV (2.3%), which passes the limit of 5% that was set beforehand, as do its trends. It had no case like this one, so this counts as unchecked.", "On 23 measured adiabatic ionisation energies of transition metals' compounds (small oxides, carbonyls, Cp compounds and three monofluorides), ωB97M-V is off by a mean of 0.22 eV (2.9%), which passes the limit of 5% that was set beforehand, as do its trends. It had no case like this one, so this counts as unchecked.", "On 36 measured adiabatic electron affinities of transition metals' compounds (mostly oxides and carbonyls, with only two halides), ωB97M-V is off by a mean of 0.20 eV (9.8%), which passes the limit of 12% that was set beforehand, as do its trends. It had no case like this one, so this counts as unchecked.", "On 14 measured vertical detachment energies (two thirds of them of metal halides' closed-shell anions), ωB97M-V is off by a mean of 0.13 eV (2.7%), but that is too few to judge. It gave no value for 1 more. Its mean signed error is -2.0%, and its largest is 0.22 eV. Its differences between related molecules are 17% off, and 5 of the 5 that are clearly not zero have the right sign. The other methods' mean errors are PBE0-D3(BJ) 11.1% on 14, r²SCAN-D4 15.0% on 14, B2GP-PLYP-D3(BJ) 5.4% on 14, CCSD(T) 1.2% on 14.", "On 16 measured thresholds of dissociative ionisation (of halomethanes, three hydrides and three carbonyls), ωB97M-V is off by a mean of 0.25 eV (2.1%), which passes the limit of 3% that was set beforehand, as do its trends. It had no case like this one, so this counts as unchecked.", "Vertical affinities and the other thresholds have no check of their own."], "check_of_the_search": "120 of these molecules, of up to 25 atoms, were drawn at random and calculated again from other starts, with twice the search. Of 63 main-group ones, 59 kept their ionisation energies and adiabatic affinity within 0.05 eV (about 0.5% of an ionisation energy), and in 1 a value changed by over 0.2 eV or only one search found the ion. Of 57 with a transition metal, 54 kept their ionisation energies and adiabatic affinity within 0.05 eV (about 0.5% of an ionisation energy), and in none a value changed by over 0.2 eV or only one search found the ion.", "check_in_a_second_code": "Psi4 1.11 repeated ωB97M-V's single points for 56 small molecules drawn at random, from its own first guess and with no search for the electronic state. Of 99 adiabatic ionisation energies and affinities, 88 agree within 0.02 eV (about 0.2% of an ionisation energy, or 1% of an affinity), and 9 differ by over 0.1 eV. In 8 of those Psi4's total energies are the higher, as they would be if it stopped in a higher state. The median difference is 0.3 meV. ", "doubts": ["Some of these results are doubtful; see the notes after them."], "ionisation": {"vertical_ionisation_energy": {"eV": {"ωB97M-V": 11.61, "PBE0-D3(BJ)": 11.33, "r²SCAN-D4": 11.2, "B2GP-PLYP-D3(BJ)": 11.67, "CCSD(T)": 11.6}, "agreement": "They agree on its sign, and span 0.47 eV (4% of ωB97M-V's).", "of_which_eV": {"spin–orbit": 0.0}}, "adiabatic_ionisation_energy": {"the_ion_is": "rearranged", "eV": {"ωB97M-V": 10.38, "PBE0-D3(BJ)": 10.57, "r²SCAN-D4": 11.3, "B2GP-PLYP-D3(BJ)": 9.79, "CCSD(T)": 10.77}, "agreement": "They agree on its sign, and span 1.51 eV (15% of ωB97M-V's).", "of_which_eV": {"zero-point": -0.03, "spin–orbit": 0.0}}, "the_ion's_relaxation_from_the_neutral's_structure_in_ωB97M-V_eV": -1.2, "the_orbital_that_is_emptied_in_ωB97M-V": {"percent_on": {"Cl 3p": 80, "O 2p": 14, "Co 3d": 6}, "rms_radius_Å": 2.2, "without_that_electron_it_is_a": "quintet"}, "notes": ["CoOCl2⁺ has 1 new Cl–Cl contact at a bonding distance (2.00 Å).", "A spectrum is unlikely to show the adiabatic value, since that form is so unlike the neutral, and a barrier may lie between them.", "In the search's def2-SVP, the lowest form with the neutral's bonds is a quintet 1.0 eV higher, which may not be a minimum."]}, "attachment": {"vertical_electron_affinity": {"eV": {"ωB97M-V": 4.01, "PBE0-D3(BJ)": 3.75, "r²SCAN-D4": 3.27, "B2GP-PLYP-D3(BJ)": 4.52, "CCSD(T)": 3.76}, "agreement": "They agree on its sign, and span 1.25 eV (31% of ωB97M-V's).", "of_which_eV": {"spin–orbit": 0.0}}, "adiabatic_electron_affinity": {"eV": {"ωB97M-V": 4.72, "PBE0-D3(BJ)": 4.44, "r²SCAN-D4": 3.93, "B2GP-PLYP-D3(BJ)": 5.38, "CCSD(T)": 4.47}, "agreement": "They agree on its sign, and span 1.45 eV (31% of ωB97M-V's).", "of_which_eV": {"zero-point": 0.02, "spin–orbit": 0.0}}, "anion's_vertical_detachment_energy": {"eV": {"ωB97M-V": 5.04, "PBE0-D3(BJ)": 4.81, "r²SCAN-D4": 4.52, "B2GP-PLYP-D3(BJ)": 5.64, "CCSD(T)": 5.12}, "agreement": "They agree on its sign, and span 1.12 eV (22% of ωB97M-V's).", "of_which_eV": {"spin–orbit": -0.05}}, "the_ion's_relaxation_from_the_neutral's_structure_in_ωB97M-V_eV": -0.7, "the_extra_electron's_orbital_in_the_relaxed_anion_in_ωB97M-V": {"percent_on": {"O 2p": 88, "Co 3d": 7, "Cl 3p": 5}, "rms_radius_Å": 1.2, "without_that_electron_it_is_a": "quartet"}}, "breaking": {"a_threshold_is": "The least energy that an electron has to bring, for two parts at rest in their lowest forms. An ion can appear later than that, since no barrier or rate of breaking is calculated, and attachment happens only at the molecule's resonances, which aren't calculated either. A negative threshold means that the step gives out energy. To break a bond into neutrals or an ion pair, an electron usually has to excite the molecule first, which can take several eV more than the energy given. Only the breaks that are listed were calculated, and another, such as one within a ligand or the loss of H2 or HX, may need less.", "breaks": [{"parts": [{"species": "CoCl2", "name": "cobalt dichloride", "spins": {"CoCl2": "quartet", "CoCl2⁺": "quintet", "CoCl2⁻": "triplet"}, "in_ωB97M-V_eV": {"adiabatic ionisation energy": 10.82, "adiabatic electron affinity": 2.53}}, {"species": "O", "name": "oxygen atom", "spins": {"O": "triplet", "O⁺": "quartet", "O⁻": "doublet"}, "in_ωB97M-V_eV": {"adiabatic ionisation energy": 13.79, "adiabatic electron affinity": 1.47}}], "thresholds": [{"bond dissociation energy at 0 K": "CoOCl2 → CoCl2 + O", "eV": {"ωB97M-V": 1.29, "PBE0-D3(BJ)": 1.67, "r²SCAN-D4": 2.88, "B2GP-PLYP-D3(BJ)": 1.03, "CCSD(T)": 2.0}, "agreement": "They agree on its sign, and span 1.85 eV (143% of ωB97M-V's).", "of_which_eV": {"zero-point": -0.08, "spin–orbit": 0.0}}, {"dissociative ionisation": "e⁻ + CoOCl2 → CoCl2⁺ + O + 2 e⁻", "eV": {"ωB97M-V": 12.11, "PBE0-D3(BJ)": 12.06, "r²SCAN-D4": 12.84, "B2GP-PLYP-D3(BJ)": 11.66, "CCSD(T)": 12.62}, "agreement": "They agree on its sign, and span 1.18 eV (10% of ωB97M-V's).", "of_which_eV": {"zero-point": -0.08, "spin–orbit": 0.0}, "dissociation_energy_of_CoOCl2⁺_into_these_in_ωB97M-V_eV": 1.74}, {"dissociative ionisation": "e⁻ + CoOCl2 → CoCl2 + O⁺ + 2 e⁻", "eV": {"ωB97M-V": 15.08, "PBE0-D3(BJ)": 15.5, "r²SCAN-D4": 16.57, "B2GP-PLYP-D3(BJ)": 14.68, "CCSD(T)": 15.51}, "agreement": "They agree on its sign, and span 1.89 eV (13% of ωB97M-V's).", "of_which_eV": {"zero-point": -0.08, "spin–orbit": 0.0}, "dissociation_energy_of_CoOCl2⁺_into_these_in_ωB97M-V_eV": 4.7}, {"dissociative attachment": "e⁻ + CoOCl2 → CoCl2⁻ + O", "eV": {"ωB97M-V": -1.24, "PBE0-D3(BJ)": -0.76, "r²SCAN-D4": 0.36, "B2GP-PLYP-D3(BJ)": -1.66, "CCSD(T)": -0.48}, "agreement": "They disagree on its sign, and span 2.02 eV (163% of ωB97M-V's).", "of_which_eV": {"zero-point": -0.09, "spin–orbit": 0.0}, "dissociation_energy_of_CoOCl2⁻_into_these_in_ωB97M-V_eV": 3.48}, {"dissociative attachment": "e⁻ + CoOCl2 → CoCl2 + O⁻", "eV": {"ωB97M-V": -0.18, "PBE0-D3(BJ)": 0.3, "r²SCAN-D4": 1.39, "B2GP-PLYP-D3(BJ)": -0.34, "CCSD(T)": 0.61}, "agreement": "They disagree on its sign, and span 1.73 eV (961% of ωB97M-V's).", "of_which_eV": {"zero-point": -0.08, "spin–orbit": 0.0}, "dissociation_energy_of_CoOCl2⁻_into_these_in_ωB97M-V_eV": 4.54}, {"ion pair": "e⁻ + CoOCl2 → CoCl2⁺ + O⁻ + e⁻", "eV": {"ωB97M-V": 10.65, "PBE0-D3(BJ)": 10.69, "r²SCAN-D4": 11.35, "B2GP-PLYP-D3(BJ)": 10.28, "CCSD(T)": 11.22}, "agreement": "They agree on its sign, and span 1.07 eV (10% of ωB97M-V's).", "of_which_eV": {"zero-point": -0.08, "spin–orbit": 0.0}}]}, {"parts": [{"species": "CoOCl", "name": "chlorooxocobalt", "spins": {"CoOCl": "quintet", "CoOCl⁺": "quartet", "CoOCl⁻": "quartet"}, "in_ωB97M-V_eV": {"adiabatic ionisation energy": 11.15, "adiabatic electron affinity": 2.94}}, {"species": "Cl", "name": "chlorine atom", "spins": {"Cl": "doublet", "Cl⁺": "triplet", "Cl⁻": "singlet"}, "in_ωB97M-V_eV": {"adiabatic ionisation energy": 12.99, "adiabatic electron affinity": 3.59}}], "thresholds": [{"bond dissociation energy at 0 K": "CoOCl2 → CoOCl + Cl", "eV": {"ωB97M-V": 1.59, "PBE0-D3(BJ)": 1.76, "r²SCAN-D4": 2.43, "B2GP-PLYP-D3(BJ)": 0.8, "CCSD(T)": 1.86}, "agreement": "They agree on its sign, and span 1.63 eV (103% of ωB97M-V's).", "of_which_eV": {"zero-point": -0.05, "spin–orbit": -0.04}}, {"dissociative ionisation": "e⁻ + CoOCl2 → CoOCl⁺ + Cl + 2 e⁻", "eV": {"ωB97M-V": 12.74, "PBE0-D3(BJ)": 12.78, "r²SCAN-D4": 12.98, "B2GP-PLYP-D3(BJ)": 13.0, "CCSD(T)": 12.79}, "agreement": "They agree on its sign, and span 0.26 eV (2% of ωB97M-V's).", "of_which_eV": {"zero-point": -0.04, "spin–orbit": -0.04}, "dissociation_energy_of_CoOCl2⁺_into_these_in_ωB97M-V_eV": 2.36}, {"dissociative ionisation": "e⁻ + CoOCl2 → CoOCl + Cl⁺ + 2 e⁻", "eV": {"ωB97M-V": 14.58, "PBE0-D3(BJ)": 14.74, "r²SCAN-D4": 15.45, "B2GP-PLYP-D3(BJ)": 13.69, "CCSD(T)": 14.76}, "agreement": "They agree on its sign, and span 1.76 eV (12% of ωB97M-V's).", "of_which_eV": {"zero-point": -0.05, "spin–orbit": -0.02}, "dissociation_energy_of_CoOCl2⁺_into_these_in_ωB97M-V_eV": 4.2}, {"dissociative attachment": "e⁻ + CoOCl2 → CoOCl⁻ + Cl", "eV": {"ωB97M-V": -1.35, "PBE0-D3(BJ)": -0.92, "r²SCAN-D4": -0.19, "B2GP-PLYP-D3(BJ)": -1.73, "CCSD(T)": -0.94}, "agreement": "They agree on its sign, and span 1.54 eV (114% of ωB97M-V's).", "of_which_eV": {"zero-point": -0.05, "spin–orbit": -0.03}, "dissociation_energy_of_CoOCl2⁻_into_these_in_ωB97M-V_eV": 3.37}, {"dissociative attachment": "e⁻ + CoOCl2 → CoOCl + Cl⁻", "eV": {"ωB97M-V": -1.99, "PBE0-D3(BJ)": -1.76, "r²SCAN-D4": -1.14, "B2GP-PLYP-D3(BJ)": -2.71, "CCSD(T)": -1.67}, "agreement": "They agree on its sign, and span 1.57 eV (79% of ωB97M-V's).", "of_which_eV": {"zero-point": -0.05, "spin–orbit": 0.0}, "dissociation_energy_of_CoOCl2⁻_into_these_in_ωB97M-V_eV": 2.73}, {"ion pair": "e⁻ + CoOCl2 → CoOCl⁺ + Cl⁻ + e⁻", "eV": {"ωB97M-V": 9.16, "PBE0-D3(BJ)": 9.27, "r²SCAN-D4": 9.41, "B2GP-PLYP-D3(BJ)": 9.49, "CCSD(T)": 9.27}, "agreement": "They agree on its sign, and span 0.33 eV (4% of ωB97M-V's).", "of_which_eV": {"zero-point": -0.04, "spin–orbit": 0.0}}]}], "notes": ["In ωB97M-V the lowest dissociative ionisation here is e⁻ + CoOCl2 → CoCl2⁺ + O + 2 e⁻, at 12.11 eV. It's the lowest in the other methods too.", "In ωB97M-V the lowest dissociative attachment here is e⁻ + CoOCl2 → CoOCl + Cl⁻, at -1.99 eV. It's the lowest in the other methods too."]}, "structures": [{"species": "CoOCl2", "spin": "quartet", "⟨S²⟩_in_ωB97M-V": 3.79, "spins_relaxed": ["doublet", "quartet", "sextet"], "electronic_energies_of_other_low_spins_over_this_one_eV": {"sextet": {"ωB97M-V": 0.29, "PBE0-D3(BJ)": 0.29, "r²SCAN-D4": 0.6, "B2GP-PLYP-D3(BJ)": 0.13}, "doublet": {"ωB97M-V": 0.43, "PBE0-D3(BJ)": 0.53, "r²SCAN-D4": 0.75, "B2GP-PLYP-D3(BJ)": 0.56, "note": "This is a mixture of spins (⟨S²⟩ is 1.83 in ωB97M-V), so the pure doublet's gap may differ much."}}, "starts_relaxed": {"by the learned potential": 54, "by DFT": 15}, "in_ωB97X-D3(BJ)": {"parts": [{"part": "Co", "count": 1, "Hirshfeld_charge_e": 0.41, "Hirshfeld_spin": 1.96}, {"part": "O", "count": 1, "distances_Å": {"Co–O": 1.562}, "Hirshfeld_charge_e": -0.14, "Hirshfeld_spin": 0.79}, {"part": "Cl", "count": 2, "distances_Å": {"Co–Cl": 2.077}, "Hirshfeld_charge_e": -0.14, "Hirshfeld_spin": 0.13}], "angles_degrees": {"Cl–Co–Cl": [145], "Cl–Co–O": [108]}, "zero_point_energy_eV": 0.141, "harmonic_wavenumbers_cm⁻¹": "117 121 147 384 507 1002", "atoms_Å": "Co 0.000 0.000 0.000; O -0.457 0.616 -1.361; Cl -1.615 0.089 1.303; Cl 1.982 -0.583 -0.209"}}, {"species": "CoOCl2⁺", "spin": "quintet", "⟨S²⟩_in_ωB97M-V": 6.02, "spins_relaxed": ["singlet", "triplet", "quintet"], "starts_relaxed": {"by the learned potential": 60, "by DFT": 12}, "in_ωB97X-D3(BJ)": {"parts": [{"part": "Co", "count": 1, "Hirshfeld_charge_e": 0.66, "Hirshfeld_spin": 2.73}, {"part": "O", "count": 1, "distances_Å": {"Co–O": 1.625}, "Hirshfeld_charge_e": -0.12, "Hirshfeld_spin": 1.22}, {"part": "Cl", "count": 1, "distances_Å": {"Co–Cl": 2.78}, "Hirshfeld_charge_e": 0.22, "Hirshfeld_spin": 0.04}, {"part": "Cl", "count": 1, "distances_Å": {"Co–Cl": 2.372}, "Hirshfeld_charge_e": 0.24, "Hirshfeld_spin": 0.02}], "angles_degrees": {"Cl–Co–Cl": [45], "Cl–Co–O": [128, 172]}, "zero_point_energy_eV": 0.115, "harmonic_wavenumbers_cm⁻¹": "63 76 105 249 569 795", "atoms_Å": "Co 0.000 0.000 0.000; O 0.094 0.197 -1.610; Cl 2.039 -0.742 1.737; Cl 0.168 -0.358 2.339"}}, {"species": "CoOCl2⁻", "spin": "quintet", "⟨S²⟩_in_ωB97M-V": 6.02, "spins_relaxed": ["singlet", "triplet", "quintet"], "starts_relaxed": {"by the learned potential": 44, "by DFT": 18}, "in_ωB97X-D3(BJ)": {"parts": [{"part": "Co", "count": 1, "Hirshfeld_charge_e": 0.26, "Hirshfeld_spin": 2.81}, {"part": "O", "count": 1, "distances_Å": {"Co–O": 1.644}, "Hirshfeld_charge_e": -0.43, "Hirshfeld_spin": 0.93}, {"part": "Cl", "count": 2, "distances_Å": {"Co–Cl": 2.231}, "Hirshfeld_charge_e": -0.42, "Hirshfeld_spin": 0.13}], "angles_degrees": {"Cl–Co–Cl": [116], "Cl–Co–O": [122]}, "zero_point_energy_eV": 0.121, "harmonic_wavenumbers_cm⁻¹": "99 140 162 312 348 891", "atoms_Å": "Co 0.000 0.000 0.000; O -0.453 0.675 -1.429; Cl -1.399 -0.137 1.733; Cl 2.049 -0.827 0.309"}}], "notes_on_the_results": {"doubts": ["ωB97M-V is 0.79 eV from CCSD(T) for e⁻ + CoOCl2 → CoCl2 + O⁻ (and over 0.35 eV for the adiabatic ionisation energy and 6 more thresholds), so the main value is unsure.", "CCSD(T) is unsure, since its triples move it by 1.17 eV for e⁻ + CoOCl2 → CoCl2 + O⁺ + 2 e⁻ (and over 0.6 eV for 5 more thresholds).", "The double hybrid lies 0.89 eV outside the other functionals' range for e⁻ + CoOCl2 → CoOCl + Cl⁺ + 2 e⁻ (and over 0.6 eV for the adiabatic electron affinity and 2 more thresholds). Either side may be wrong, as where one determinant describes a species badly.", "In the reference determinant of B2GP-PLYP-D3(BJ), CoCl2⁻ is a mixture of spins (⟨S²⟩ is 2.17, against 2.00 for a pure triplet), which makes B2GP-PLYP-D3(BJ) less sure.", "The methods disagree on the spin of CoOCl⁺: the sextet is lower in B2GP-PLYP-D3(BJ), by up to 0.60 eV. The relaxed CoOCl⁺ is taken as the quartet in every method.", "The methods disagree on the spin of CoOCl⁺: the doublet is lower in B2GP-PLYP-D3(BJ), by up to 0.15 eV. The relaxed CoOCl⁺ is taken as the quartet in every method.", "In the reference determinant of CCSD(T), CoOCl⁺ is a mixture of spins (⟨S²⟩ is 4.15, against 3.75 for a pure quartet), which makes CCSD(T) and B2GP-PLYP-D3(BJ) less sure.", "In B2GP-PLYP-D3(BJ), CoOCl⁺ slid away from the electronic state that it started in.", "In the reference determinant of B2GP-PLYP-D3(BJ), CoOCl2⁺ at the neutral's structure is a mixture of spins (⟨S²⟩ is 6.60, against 6.00 for a pure quintet), which makes B2GP-PLYP-D3(BJ) less sure.", "In ωB97M-V, CoOCl2 at the anion's structure is a mixture of spins (⟨S²⟩ is 4.40, against 3.75 for a pure quartet), and no energy is corrected for that.", "In r²SCAN-D4 the adiabatic ionisation energy is above the vertical one, by up to 0.13 eV in electronic energy, which a method's own lowest structures and states couldn't give. These are single points on ωB97X-D3(BJ)'s, so at least one of the two values is poor there."]}, "run_times": ["search over shapes, conformers and spins, with the learned potential OrbMol-v2, 2 runs (3 to 4 atoms): 16 to 21 s each on 4 vCPUs (AMD EPYC).", "ωB97X-D3(BJ) relaxations of a neutral species, with its vibrations, and its single points in four functionals and with spin–orbit coupling, and its ions at that structure, its Hartree–Fock orbitals and its dipole in small fields, in PySCF, 5 runs (1 to 4 atoms): 20 to 1,559 s each on 4 vCPUs (AMD EPYC).", "CCSD(T) in a quadruple-zeta basis, in PySCF, 6 runs (4 atoms): 679 to 1,028 s each on 16 vCPUs (AMD EPYC, Intel Xeon).", "search over the ions' shapes, conformers and spins, with the learned potential OrbMol-v2, 3 runs (3 to 4 atoms): 22 to 44 s each on 4 vCPUs (AMD EPYC).", "ωB97X-D3(BJ) relaxations of a cation, with its vibrations, and its single points in four functionals and with spin–orbit coupling, in PySCF, 5 runs (1 to 4 atoms): 7 to 904 s each on 4 vCPUs (AMD EPYC).", "ωB97X-D3(BJ) relaxations of an anion, with its vibrations, and its single points in four functionals and with spin–orbit coupling, in PySCF, 5 runs (1 to 4 atoms): 10 to 1,038 s each on 4 vCPUs (AMD EPYC).", "CCSD(T) in a quadruple-zeta basis, in PySCF, 12 runs (3 atoms): 192 to 584 s each on 8 vCPUs (AMD EPYC, Intel Xeon).", "CCSD(T) in a quadruple-zeta basis, in PySCF, 6 runs (1 atoms): 5 to 10 s each on 4 vCPUs (AMD EPYC)."]}